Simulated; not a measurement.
{"formula": "CuGa3As2Se2", "space_group": "P-4m2", "property": "point defect", "of": {"defect": "Se vacancy"}, "method": {"name": "HSE06 supercell at one k-point, with the atoms held where r²SCAN left them after a search in PBEsol, and corrected for its size", "program": "VASP 6.6.1, with our DFT code for the band gap and the permittivities, and pydefect 0.10.1 for the correction", "known_error": "Seven anion vacancies' levels were 0.5 eV from measured ones on average."}, "notes": ["Charges from +2 to −2 were calculated, in a supercell of 64 atoms whose images lie 11.2 Å apart. There, at one mean-value k-point, away from Γ, VASP relaxed 13 defect structures with PBEsol, and then, with r²SCAN, the best at each charge that the defect held. A relaxation stops, often at its first step in the second functional, once it is predicted to gain under 4 meV more in the first or 8 meV in the second, and that gain is counted. One that runs out of steps may have up to 50 meV left. The size correction (after Kumagai and Oba) uses a static permittivity of 11.5 to 12.3 by axis, from our DFT code's perturbation theory with r²SCAN. That functional gives this crystal a direct gap of only 0.30 eV, so the permittivity is a rough one, from a coarse k-mesh that avoids the points of high symmetry.", "Only the nearest neighbours are listed, so longer bonds may be left out.", "The remaining notes are on the crystal's structure and ground state.", "r²SCAN puts Cu's and Ag's filled d levels too high, so such a compound's gap is typically 0.6 to 1.1 eV too narrow, and can close."], "caution": "Some of these results are doubtful; see the notes after them.", "values": {"host_band_gap_eV": 0.97, "further_charges_may_be_stable": true}, "structure": {"cell": {"a": 3.976, "c": 11.282}, "sites": [["Cu", "1a", 0, 0, 0], ["Ga", "1d", 0, 0, 0.5], ["Ga", "2f", 0.5, 0.5, 0.2484], ["As", "2g", 0, 0.5, 0.3737], ["Se", "2g", 0, 0.5, 0.8801]], "relaxed_in": "r²SCAN", "starting_structure": "a calculated one, made by putting other elements into a structure from the Materials Project or the Crystallography Open Database and relaxing it with the learned potential PET-OMat"}, "ground_state": {"method": "r²SCAN", "program": "our DFT code", "energy_above_hull_meV_per_atom": 9, "magnetic_order": "none"}, "notes_on_the_results": {"notes": ["VASP then ran HSE06 on five of the defect's structures and on the perfect cell, with the atoms held. Those are the states that were stable in r²SCAN or might become so, and the hybrid hasn't tested any other charge. The valence-band top is the perfect cell's highest level, moved by r²SCAN's step from its k-point to the true top, and the gap of 1.0 eV is HSE06's by our DFT code.", "As the Fermi level rises through the gap, the defect's charge goes from +2 to −1, then −2. (+2/−1) lies 0.44 eV above the valence-band top and 0.54 eV below the conduction-band bottom. It takes more than one electron at once (negative U), and there the charge +1 lies 0.01 eV higher and 0 lies 0.11 eV higher. (−1/−2) lies 0.77 eV above the valence-band top and 0.20 eV below the conduction-band bottom.", "Counting from the valence-band top, the study from r²SCAN's energies, in the same gap, has (+2/+1) at 0.29 eV; (+1/−2) unsettled at 0.38 eV. Not all of that study's levels are settled.", "At a charge of +2, its 2 nearest Cu (at first 2.40 Å away) move about 0.6 Å outwards, and its 2 nearest Ga (at first 2.46 Å away) move about 0.55 Å outwards. At a charge of −1, with one unpaired electron and 56% of the atoms' spin on two Ga and two Cu, one Cu atom nearby moves 1.1 Å towards the site, and then has 1 Cu at 2.46 Å, 3 Se at 2.62 to 2.95 Å and 2 Ga at 2.68 Å, while one other Cu atom moves 1.1 Å towards the site. At a charge of −2, one Cu atom nearby moves 1.1 Å towards the site, and then has 1 Cu at 2.47 Å, 2 Ga at 2.58 to 2.62 Å and 3 Se at 2.60 to 2.96 Å, while one other Cu atom moves 1.1 Å towards the site.", "At a charge of 0, HSE06 leaves a force of 0.8 eV/Å, net of any in the perfect cell, on an atom of a localised state that misses being stable by 0.11 eV, so that state might gain up to some tenths of an eV by relaxing. At a charge of −1 a carrier has a wide orbital, which in so small a cell gains up to 0.09 eV too much by exchange with itself, so it may be bound that much less.", "That near the conduction-band bottom, and at so high a charge, (−1/−2) may not lie in the gap at all, given the error of the correction for the cell's size."]}, "run_times": {"this_property": ["Our DFT code, r²SCAN single point (8 atoms, 50 k-points): 9 s on 4 vCPUs (AMD EPYC).", "Our DFT code, HSE06 single point with band energies, 2 runs (8 atoms, 147 k-points): 71 s (bands at 2 k-points) and 2.4 min (bands at 5 k-points) on 16 vCPUs (AMD EPYC).", "Our DFT code, HSE06 single point (8 atoms, 147 k-points): 47 s on 16 vCPUs (AMD EPYC).", "Our DFT code, r²SCAN single point with band energies (8 atoms, 150 k-points, bands at 4 k-points): 14 s on 4 vCPUs (AMD EPYC).", "Our DFT code, r²SCAN DFPT permittivity and Born charges with their ground state (8 atoms, 50 k-points): 4.5 min on 4 vCPUs (AMD EPYC).", "Our DFT code, r²SCAN DFPT Γ-point phonons with their ground state (8 atoms, 50 k-points): 24 min on 4 vCPUs (AMD EPYC).", "pydefect, finite-size charge corrections, 17 runs: 2 to 3 s each on 4 vCPUs (AMD EPYC), summing to 37 s.", "Its runs, timed or not, include those on the perfect crystal, and the semilocal search for the defect's structures."]}}